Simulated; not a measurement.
{"formula": "GaAlO3", "space_group": "Pna2_1", "property": "piezoelectric response", "method": {"name": "r²SCAN, from the Berry phases and stresses of strained cells, the Born charges and the vibrations at Γ, at 0 K", "program": "dft", "known_error": "In our tests of r²SCAN on three crystals like wurtzite, d₃₃ was 2 to 20% from the measured one, and a soft crystal's coefficients, or those whose electrons' and atoms' parts largely cancel, can be much further off."}, "notes": ["The coefficients are the independent ones of one domain, in Voigt's notation, with x along a and y in the plane of a and b. e is for a held strain, and d for a free crystal. Both change sign in the inverted crystal.", "The remaining notes are on the crystal's structure and ground state.", "The gap in r²SCAN is typically 20 to 30% too narrow, by our tests."], "values": {"largest_longitudinal_e_C_per_m2": 1.03, "largest_longitudinal_d_pC_per_N": 4.8, "largest_shear_d_pC_per_N": 7.4, "size_of_hydrostatic_d_pC_per_N": 0.6, "largest_longitudinal_g_mV_m_per_N": 35.4, "largest_thickness_coupling_k2_percent": 2.5, "largest_shear_thickness_coupling_k2_percent": 4.0, "largest_clamped_film_e31f_C_per_m2": 1.15, "largest_harvesting_figure_GPa": 10.0, "e_C_per_m2": {"e15": -0.57, "e24": 0.18, "e31": 0.03, "e32": 0.74, "e33": -1.03}, "d_pC_per_N": {"d15": -7.2, "d24": 1.9, "d31": -0.1, "d32": 4.3, "d33": -4.8}, "elastic_constants_GPa": {"C11": 396, "C12": 167, "C13": 135, "C22": 323, "C23": 130, "C33": 328, "C44": 95.6, "C55": 79.4, "C66": 118}}, "structure": {"cell": {"a": 4.94, "b": 8.513, "c": 9.063}, "sites": [["Ga", "4a", 0.1811, 0.1495, 0], ["Ga", "4a", 0.1848, 0.8421, 0.1862], ["Al", "4a", 0.1787, 0.4659, 0.2016], ["Al", "4a", 0.1888, 0.1576, 0.4093], ["O", "4a", 0.0175, 0.6793, 0.0592], ["O", "4a", 0.0301, 0.3359, 0.0597], ["O", "4a", 0.0372, 0.0126, 0.5605], ["O", "4a", 0.1491, 0.8308, 0.8223], ["O", "4a", 0.1511, 0.5073, 0.7909], ["O", "4a", 0.1685, 0.155, 0.7954]], "relaxed_in": "r²SCAN", "starting_structure": "a calculated one from the Materials Project"}, "ground_state": {"method": "r²SCAN", "program": "dft", "energy_above_hull_meV_per_atom": 30, "magnetic_order": "none"}, "notes_on_the_results": {"notes": ["The longitudinal e is largest in size along c, at −1.03 C/m². Of that, +0.16 comes from the electrons with the atoms held, and −1.19 from the atoms' shifts, to which the vibration at 222 cm⁻¹ (49% O, 35% Ga and 17% Al, by kinetic energy) gives −0.82.", "A plate's most nearly longitudinal thickness vibration has a coupling k² of up to 2.5%, with the plate's normal along c. Along it, the static permittivity with the cell held is 14.4, and the stiffness against stretching is 328 GPa. A shear thickness vibration's k² is up to 4.0%, with the normal along (x, y, z) = (0.00, 0.56, 0.83). Its motion is along (x, y, z) = (0.00, 0.84, −0.55), with an e of 0.71 C/m² in size and a stiffness at zero field of 97.3 GPa. The static permittivity along that normal is 14.2.", "In a film that its substrate holds in the plane, the transverse coefficient e₃₁,f, which is the charge on its faces for a stretch in the plane, is up to 1.15 C/m² in size, with the film's normal along c. With that normal, e₃₁,f is +1.15 C/m² for a stretch along (x, y, z) = (0.00, 1.00, 0.00), against +0.45 for one across that. Of the +1.15, −0.16 comes from the electrons with the atoms held, and +1.31 from the atoms' shifts, to which the vibration at 222 cm⁻¹ (49% O, 35% Ga and 17% Al, by kinetic energy) gives +0.77. The harvesting figure e₃₁,f²/ε is up to 10.0 GPa, with the normal along c, where the film's relative permittivity is 14.8.", "In size, the largest longitudinal d is 4.8 pC/N, along c. The largest voltage coefficient g of a plate with electrodes on its faces, which is d over the free crystal's permittivity, both along its normal, is 35.4 mV m/N, along c. The largest shear coefficient of any cut is 7.4 pC/N in size, with the field along (x, y, z) = (0.00, 0.55, 0.83), and the shear in a plane that contains the field. The hydrostatic coefficient, which is the polarisation that an equal pressure on all sides gives, is 0.6 pC/N in size. For a field along the polar axis, in whichever sense gives the larger result, the least of the three principal strain coefficients is −4.3 pC/N."]}, "run_times": {"this_property": ["r²SCAN DFPT Γ-point phonons, permittivity and Born charges with their ground state (40 atoms, 24 k-points, further k-points of its own for the field's response): 2.5 min on 16 vCPUs (AMD EPYC).", "r²SCAN single point with Berry-phase polarisation (40 atoms, 45 k-points): 38 s on 4 vCPUs (AMD EPYC).", "r²SCAN single point with Berry-phase polarisation, 6 runs (40 atoms, 45 k-points): 11 to 24 s each on 16 vCPUs (AMD EPYC), summing to 94 s.", "Together these used 68 vCPU-minutes."]}}